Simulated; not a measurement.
{"formula": "LaMoBO6", "space_group": "P2_1", "property": "electric field gradients and quadrupole couplings", "method": {"name": "r²SCAN", "program": "dft", "known_error": "In our tests on 74 crystals, 83 quadrupole couplings of various elements lay typically 10% from the measured ones, and within 25% four times in five, though small ones can be far off."}, "notes": ["The gradients are for atoms at rest. Vzz is the tensor's principal value of largest size. A coupling is the size of eQVzz/h, for the isotope's tabulated quadrupole moment Q (Stone, IAEA, INDC(NDS)-0833, 2021). A site's number counts its element's sites in the structure's order.", "The remaining notes are on the crystal's structure and ground state.", "In a wide-gap oxide of Ti, V, Nb, Ta, Mo or W, the gap in r²SCAN is typically 0 to 15% below the measured edge of absorption, by our tests."], "structure": {"cell": {"a": 10.304, "b": 4.17, "c": 16.351, "beta": 98.59}, "sites": [["La", "2a", 0.0119, 0, 0.3132], ["La", "2a", 0.3222, 0.5372, 0.0199], ["La", "2a", 0.3451, 0.0624, 0.6469], ["Mo", "2a", 0.0252, 0.0883, 0.8802], ["Mo", "2a", 0.3079, 0.4696, 0.4541], ["Mo", "2a", 0.3597, 0.1133, 0.213], ["B", "2a", 0.0367, 0.9458, 0.539], ["B", "2a", 0.2958, 0.6166, 0.7942], ["B", "2a", 0.3691, 0.1163, 0.8722], ["O", "2a", 0.003, 0.6215, 0.5326], ["O", "2a", 0.0123, 1.0011, 0.77], ["O", "2a", 0.0314, 0.506, 0.8706], ["O", "2a", 0.1056, 0.0492, 0.6093], ["O", "2a", 0.114, 0.5036, 0.0735], ["O", "2a", 0.1559, 0.5548, 0.3898], ["O", "2a", 0.177, 0.999, 0.9442], ["O", "2a", 0.221, 0.0313, 0.2597], ["O", "2a", 0.2271, 0.5123, 0.724], ["O", "2a", 0.3016, 0.0518, 0.4641], ["O", "2a", 0.3209, 0.56, 0.564], ["O", "2a", 0.3288, 0.9409, 0.8008], ["O", "2a", 0.3357, 0.4407, 0.8657], ["O", "2a", 0.3471, 0.0254, 0.1029], ["O", "2a", 0.3667, 0.5315, 0.2035], ["O", "2a", 0.4381, 0.0162, 0.9428], ["O", "2a", 0.4465, 0.5501, 0.4071], ["O", "2a", 0.4886, 0.5257, 0.7226]], "relaxed_in": "r²SCAN", "starting_structure": "a measured one from the Crystallography Open Database"}, "values": {"sites": {"La1": {"Vzz_1e21_V_per_m2": 12.3, "asymmetry": 0.18, "isotope": "139La", "quadrupole_coupling_size_MHz": 61.4, "highest_NQR_line_MHz": 13.1}, "La2": {"Vzz_1e21_V_per_m2": 9.06, "asymmetry": 0.55, "isotope": "139La", "quadrupole_coupling_size_MHz": 45.1, "highest_NQR_line_MHz": 9.36}, "La3": {"Vzz_1e21_V_per_m2": 11.3, "asymmetry": 0.35, "isotope": "139La", "quadrupole_coupling_size_MHz": 56.2, "highest_NQR_line_MHz": 11.9}, "Mo1": {"Vzz_1e21_V_per_m2": 10.5, "asymmetry": 0.09, "isotope": "95Mo", "quadrupole_coupling_size_MHz": 5.57, "highest_NQR_line_MHz": 1.67}, "Mo2": {"Vzz_1e21_V_per_m2": 10.6, "asymmetry": 0.12, "isotope": "95Mo", "quadrupole_coupling_size_MHz": 5.62, "highest_NQR_line_MHz": 1.68}, "Mo3": {"Vzz_1e21_V_per_m2": 10.6, "asymmetry": 0.15, "isotope": "95Mo", "quadrupole_coupling_size_MHz": 5.62, "highest_NQR_line_MHz": 1.68}, "B1": {"Vzz_1e21_V_per_m2": 2.71, "asymmetry": 0.49, "Vzz_axis": "at 89° to its shortest bond (to O)", "isotope": "11B", "quadrupole_coupling_size_MHz": 2.66, "highest_NQR_line_MHz": 1.38}, "B2": {"Vzz_1e21_V_per_m2": 2.71, "asymmetry": 0.49, "Vzz_axis": "at 89° to its shortest bond (to O)", "isotope": "11B", "quadrupole_coupling_size_MHz": 2.66, "highest_NQR_line_MHz": 1.38}, "B3": {"Vzz_1e21_V_per_m2": 2.7, "asymmetry": 0.5, "Vzz_axis": "at 89° to its shortest bond (to O)", "isotope": "11B", "quadrupole_coupling_size_MHz": 2.65, "highest_NQR_line_MHz": 1.38}, "O1": {"Vzz_1e21_V_per_m2": 8.59, "asymmetry": 0.79, "isotope": "17O", "quadrupole_coupling_size_MHz": 5.32, "highest_NQR_line_MHz": 1.46}, "O2": {"Vzz_1e21_V_per_m2": 3.45, "asymmetry": 0.14, "isotope": "17O", "quadrupole_coupling_size_MHz": 2.14, "highest_NQR_line_MHz": 0.638}, "O3": {"Vzz_1e21_V_per_m2": -2.05, "asymmetry": 0.44, "isotope": "17O", "quadrupole_coupling_size_MHz": 1.27, "highest_NQR_line_MHz": 0.368}, "O4": {"Vzz_1e21_V_per_m2": -6.06, "asymmetry": 0.48, "isotope": "17O", "quadrupole_coupling_size_MHz": 3.75, "highest_NQR_line_MHz": 1.08}, "O5": {"Vzz_1e21_V_per_m2": 2.45, "asymmetry": 0.18, "isotope": "17O", "quadrupole_coupling_size_MHz": 1.51, "highest_NQR_line_MHz": 0.451}, "O6": {"Vzz_1e21_V_per_m2": 2.78, "asymmetry": 0.5, "isotope": "17O", "quadrupole_coupling_size_MHz": 1.72, "highest_NQR_line_MHz": 0.493}, "O7": {"Vzz_1e21_V_per_m2": 2.72, "asymmetry": 0.42, "isotope": "17O", "quadrupole_coupling_size_MHz": 1.68, "highest_NQR_line_MHz": 0.489}, "O8": {"Vzz_1e21_V_per_m2": 2.45, "asymmetry": 0.44, "isotope": "17O", "quadrupole_coupling_size_MHz": 1.51, "highest_NQR_line_MHz": 0.439}, "O9": {"Vzz_1e21_V_per_m2": -6.06, "asymmetry": 0.48, "isotope": "17O", "quadrupole_coupling_size_MHz": 3.75, "highest_NQR_line_MHz": 1.08}, "O10": {"Vzz_1e21_V_per_m2": -2.13, "asymmetry": 0.41, "isotope": "17O", "quadrupole_coupling_size_MHz": 1.32, "highest_NQR_line_MHz": 0.384}, "O11": {"Vzz_1e21_V_per_m2": 3.42, "asymmetry": 0.12, "isotope": "17O", "quadrupole_coupling_size_MHz": 2.11, "highest_NQR_line_MHz": 0.633}, "O12": {"Vzz_1e21_V_per_m2": 8.6, "asymmetry": 0.77, "isotope": "17O", "quadrupole_coupling_size_MHz": 5.32, "highest_NQR_line_MHz": 1.46}, "O13": {"Vzz_1e21_V_per_m2": 8.55, "asymmetry": 0.79, "isotope": "17O", "quadrupole_coupling_size_MHz": 5.29, "highest_NQR_line_MHz": 1.45}, "O14": {"Vzz_1e21_V_per_m2": 3.43, "asymmetry": 0.1, "isotope": "17O", "quadrupole_coupling_size_MHz": 2.12, "highest_NQR_line_MHz": 0.636}, "O15": {"Vzz_1e21_V_per_m2": -2.07, "asymmetry": 0.5, "isotope": "17O", "quadrupole_coupling_size_MHz": 1.28, "highest_NQR_line_MHz": 0.368}, "O16": {"Vzz_1e21_V_per_m2": -6.02, "asymmetry": 0.46, "isotope": "17O", "quadrupole_coupling_size_MHz": 3.73, "highest_NQR_line_MHz": 1.08}, "O17": {"Vzz_1e21_V_per_m2": 2.44, "asymmetry": 0.38, "isotope": "17O", "quadrupole_coupling_size_MHz": 1.51, "highest_NQR_line_MHz": 0.441}, "O18": {"Vzz_1e21_V_per_m2": 2.81, "asymmetry": 0.56, "isotope": "17O", "quadrupole_coupling_size_MHz": 1.74, "highest_NQR_line_MHz": 0.495}}}, "ground_state": {"method": "r²SCAN", "program": "dft", "energy_above_hull_meV_per_atom": 1, "magnetic_order": "none"}, "notes_on_the_results": {"notes": ["By Löwdin's projections, B1's p orbital along the axis of Vzz holds 0.50 electrons, and the two across it 0.63 each on average; B2's p orbital along the axis of Vzz holds 0.50 electrons, and the two across it 0.63 each on average; B3's p orbital along the axis of Vzz holds 0.50 electrons, and the two across it 0.63 each on average. These counts move charge from anions to cations, so they compare only between sites with like neighbours, and to about 0.03 electron. In our tests an imbalance of under 0.2 electron followed the gradient poorly."]}, "run_times": {"this_property": ["r²SCAN single point with electric field gradients (54 atoms, 60 k-points): 42 s on 16 vCPUs (AMD EPYC).", "r²SCAN single point (54 atoms, 60 k-points): 61 s on 16 vCPUs (AMD EPYC).", "Together these used 27 vCPU-minutes."]}}